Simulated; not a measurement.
{"formula": "Cs2WCl6", "space_group": "Fm-3m", "property": "magnetic ground state among collinear orders", "method": {"name": "r²SCAN+U+rVV10 (U = 3 eV on W)", "program": "dft", "known_error": "On oxides and halides with a U in our tests, it told rightly whether a magnet has a net moment or is an antiferromagnet in 158 of 184, missed measured ordered moments by 0.3 μB on average, and gave an order to 10 of 11 that really have none. Its competing phases and elements may have used one too. Put on one zero, their energies agreed within 0.13 meV per atom in nine of ten, but about one magnetic run in fifty ended in another state."}, "notes": ["The moments are spins alone, and a site's is that within a sphere whose radius is about 0.4 of its atom's shortest bond. That holds only a third to three quarters of a 4d or 5d ion's spin.", "The values with spin–orbit coupling rest on a further run, with no atom moved and the spins started along c. All the others leave it out.", "The magnetic orders were compared without spin–orbit coupling, which is strong on W, and can change which is lowest."], "caution": "Some of these results are doubtful; see the notes after them.", "structure": {"cell": {"a": 10.206}, "sites": [["Cs", "8c", 0.25, 0.25, 0.25], ["W", "4a", 0, 0, 0], ["Cl", "24e", 0.2354, 0, 0]], "relaxed_in": "r²SCAN+U+rVV10 (U = 3 eV on W)", "starting_structure": "a measured one from the Crystallography Open Database"}, "values": {"magnetic_order": "antiferromagnetic", "kind_of_order_is_decided_in_this_method": true, "net_moment_μB_per_formula_unit": 0.0, "site_moments_μB": {"W": [1.27, -1.27]}, "with_spin_orbit": {"sizes_of_spin_moments_μB": {"W": 1.24}}, "without_it_on_the_same_k_points": {"sizes_of_spin_moments_μB": {"W": 1.27}}, "list_of_orders": [{"order": "the ground state's order (spins opposed in half of the W–W pairs at 7.22 Å)", "energy_meV_per_magnetic_atom": -0.8}, {"order": "spins opposed in 2/3 of the W–W pairs at 7.22 Å", "energy_meV_per_magnetic_atom": -0.7}, {"order": "parallel spins", "energy_meV_per_magnetic_atom": 0}, {"order": "no moments", "energy_meV_per_magnetic_atom": 1835}]}, "ground_state": {"method": "r²SCAN+U+rVV10", "program": "dft", "energy_above_hull_meV_per_atom": 0}, "notes_on_the_results": {"notes": ["By their coarse meshes of k-points, the list's energies can be several meV off.", "Spins are opposed in 2/3 of the W–W pairs at 7.21 Å and in 1/3 at 7.22 Å. The spins form alternating (1 1 −1) layers, 5.9 Å apart. In the usual cubic axes of the undistorted crystal, they are (111) layers. The spins lie 7.2 Å or more apart and hardly couple, so they would be paramagnetic at all but the lowest temperatures.", "This is the lowest state found from four collinear starts. The list's distances and energies, per W, are from rougher runs with fewer k-points, on the structure relaxed from parallel spins. With the full k-points, and relaxed only where that promised a gain, this state lies 0.8 meV per W below parallel spins. Relaxing this order promised next to no gain, so its structure is the one to which the parallel start relaxed. In the list, the state at +1835 is a metal.", "The electrons with a U may settle in several states, and this is the lowest that a search found in this cell. The orbitals with a U have less symmetry than the starting structure, and the atoms were free to follow. A run that starts from free atoms' orbitals, with high parallel spins, ends instead in a metal. Before DFT's relaxation, which may have begun from a structure that a learned potential had relaxed, that lies 53 meV per atom above the lowest state that a search of the orbitals finds.", "The gap in r²SCAN+U+rVV10 may be too narrow, but a U on Mo or W can also open a gap in a crystal that is really a metal."]}}